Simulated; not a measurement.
{"formula": "Cs4KAg3F12", "space_group": "I4/mmm", "property": "a calculation that gave no result", "of": {"calculation": "a fit to the energies of spin orders", "settings": {"transition": "Néel"}}, "method": {"name": "a fit to the energies of spin orders, for the crystal as relaxed in r²SCAN", "program": "The DFT code for the ground state"}, "notes": ["The remaining notes are on the crystal's structure and ground state.", "r²SCAN can choose the wrong magnetic order, or give one to a crystal that really has none."], "caution": "Some of these results are doubtful; see the notes after them.", "structure": {"cell": {"a": 9.127, "c": 8.903}, "sites": [["Cs", "8f", 0.25, 0.25, 0.25], ["K", "2a", 0, 0, 0], ["Ag", "2b", 0, 0, 0.5], ["Ag", "4c", 0, 0.5, 0], ["F", "4d", 0, 0.5, 0.25], ["F", "4e", 0, 0, 0.2706], ["F", "8i", 0.2772, 0, 0], ["F", "8j", 0.266, 0.5, 0]], "relaxed_in": "r²SCAN", "starting_structure": "a calculated one from the Alexandria database"}, "ground_state": {"method": "r²SCAN", "program": "dft", "energy_above_hull_meV_per_atom": 4, "magnetic_order": "antiferromagnetic", "kind_of_order_is_decided_in_this_method": false}, "notes_on_the_results": {"notes": ["Those differ slightly, which adds to the error of any difference between the runs, and can by itself fail a check.", "The calculation in r²SCAN gave no ordering temperature. The couplings were to be fitted to the energies of collinear orders. 12 runs were made, in cells of up to 80 atoms, of which 5 are left out, for moments that changed their sizes or directions. The k-meshes have 18 to 36 points. That leaves too few to fix the couplings, so there are no values. Spins that turn over or change size with their order don't follow a Heisenberg model.", "The remaining notes are on the crystal's structure and ground state.", "The crystal's relaxation began in space group Im-3m with 20 atoms in the primitive cell, and didn't keep that symmetry.", "The magnetic order is undecided, since the states that were compared may fill their orbitals differently.", "Against the structure on which the magnetic orders were first compared, the lowest one's relaxation strains the crystal by up to 1.3% and shifts atoms by up to 0.14 Å.", "Without a U, the gap in r²SCAN of a compound with moments on an open d shell can be several times too narrow."]}, "run_times": {"this_calculation": ["r²SCAN single point, 11 runs (spin-polarised): from 16 s (40 atoms, 36 k-points) to 47 s (80 atoms, 18 k-points) on 16 vCPUs (Intel Xeon), summing to 5.1 min.", "r²SCAN single point (40 atoms, 36 k-points, spin-polarised): 41 s on 16 vCPUs (Intel Xeon).", "Together these used 93 vCPU-minutes."]}}